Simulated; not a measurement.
{"material": "amorphous Ta₇₄Zr₂₁Si₅ oxide", "nominal_atomic_percent": {"O": 70.33, "Si": 1.48, "Ta": 21.96, "Zr": 6.23}, "how_its_cells_were_made": "The learned potential PET-MAD-S 1.6 cooled 6 melts of about 100 atoms (starting temperature 3900 to 4400 K) at 85 to 98 K/ps, with its pressure corrected to DFT's, to 45% of their starting temperature, and then to 300 K in a few ps. VASP, in r²SCAN+rVV10 without spin, then relaxed each glass's atoms and volume at 0 K. Springs kept the hot anions from pairing. So fast a quench leaves more disorder than a real glass has, and the composition may really crystallise or unmix.", "cell": "Number 6 of 6. One cell's values scatter about the glass's.", "atoms_in_the_cell": {"O": 69, "Si": 1, "Ta": 22, "Zr": 6}, "structure": {"method": "A learned potential's quench, last relaxed in r²SCAN+rVV10 by our DFT code.", "cubic_cell_side_angstrom": 11.05, "positions_angstrom": {"O": [[8.04, 7.8, 6.23], [8.28, 6.33, 0.54], [10.68, 10.38, 3.18], [9.3, 0.6, 1.1], [7.29, 2.35, 2.49], [10.42, 3.66, 5.58], [4.89, 6.19, 4.18], [5.71, 8.35, 5.22], [8.18, 5.17, 5.75], [6.25, 0.22, 5.52], [10.71, 0.97, 8.93], [11.02, 6.04, 6.76], [8.88, 3.81, 10.17], [4.8, 10.57, 9.03], [10.46, 7.03, 2.82], [2.66, 5.82, 6.03], [1.83, 0.47, 3.82], [3.8, 10.08, 1.78], [5.44, 6.02, 6.53], [4.03, 0.73, 6.75], [5.14, 4.45, 1.34], [0.44, 9.54, 10.72], [5.36, 6.81, 9.08], [1.87, 0.23, 0.91], [2.27, 2.7, 2.24], [0.58, 3.78, 9.09], [2.63, 1.66, 8.97], [1.04, 5.18, 1.38], [6.23, 9.16, 7.74], [5.18, 3.36, 9.38], [7.98, 2.08, 5.04], [3.73, 8.27, 7.26], [6.62, 2.72, 0.03], [9.14, 8.85, 1.58], [10.9, 2.06, 3.27], [8.32, 1.39, 9.99], [6.64, 3.63, 7.27], [3.42, 6.41, 1.97], [9.72, 4.42, 2.42], [2.86, 3.66, 10.59], [1.16, 4.82, 3.9], [10.66, 8.9, 7.8], [4.12, 3.4, 7.23], [1.61, 8.31, 1.55], [6.51, 1.38, 8.17], [7.06, 5.41, 3.06], [6.44, 11.05, 11.0], [8.98, 2.83, 7.91], [6.71, 10.96, 2.36], [1.48, 10.73, 7.14], [8.24, 9.81, 4.46], [2.63, 9.51, 9.33], [8.2, 7.4, 3.64], [11.02, 2.66, 0.48], [5.53, 2.72, 4.92], [6.39, 8.75, 10.19], [10.65, 0.6, 5.49], [1.68, 3.4, 6.83], [6.0, 7.64, 1.71], [3.35, 5.26, 8.62], [4.04, 8.53, 10.95], [10.42, 8.28, 5.22], [8.36, 10.47, 7.26], [2.63, 7.77, 4.29], [4.28, 1.5, 0.83], [8.77, 9.67, 9.92], [6.91, 5.04, 9.23], [8.87, 6.98, 8.58], [4.6, 1.08, 3.39]], "Si": [[0.21, 0.66, 3.99]], "Ta": [[9.83, 7.5, 6.99], [5.36, 2.09, 6.66], [1.01, 4.76, 5.79], [10.29, 2.64, 9.79], [4.56, 8.64, 9.0], [2.44, 3.59, 8.66], [8.68, 3.4, 6.11], [2.95, 0.05, 8.14], [9.83, 9.99, 0.32], [5.17, 6.07, 2.31], [7.51, 1.23, 0.95], [7.31, 3.02, 9.21], [8.79, 6.0, 2.3], [5.22, 5.05, 8.11], [4.55, 3.15, 0.15], [6.43, 1.31, 3.85], [2.31, 9.52, 0.36], [3.79, 7.25, 5.58], [7.04, 9.56, 5.99], [0.49, 3.51, 2.11], [9.64, 8.82, 3.62], [2.99, 0.93, 2.37]], "Zr": [[7.43, 6.92, 9.87], [5.58, 9.51, 1.07], [7.08, 10.59, 9.04], [1.52, 6.64, 2.64], [6.9, 6.47, 4.97], [10.5, 10.87, 7.3]]}}, "density": {"method": "The volume that VASP's r²SCAN+rVV10 gave after the learned potential's quench.", "known_error": "It was 4% from the measured density (root mean square) in 45 oxide glasses and dense films.", "g_per_cm3": 6.97}, "thermal_conductivity": {"method": "Calculated by the harmonic theory of Allen and Feldman, in r²SCAN+rVV10 without spin, by our plane-wave PAW DFT code. That relaxed the cell's atoms again at its volume, to 0.003 eV/Å, and found its force constants by perturbation theory, at 500 eV and Γ. They were interpolated to 4×4×4 wavevectors, with the long-ranged forces of the Born charges. A mode's diffusivity sums its couplings to the others by the heat flux, and we gave that sum's delta function a Gaussian's standard deviation of 1.2 meV, which is four spacings of the lower half of the modes. The modes have Bose–Einstein statistics, and the structure is frozen at every temperature. Anharmonicity, the long free paths of sound waves, any electrons' heat and a film's interfaces are left out.", "known_error": "It usually reads low, and it failed its check on films. For about 55 bulk oxide glasses at room temperature, it gave a median 0.8 of the measured value, and 0.65 to 1.1 for eight in ten. About a quarter of those were measured as diffusivities, which we multiplied by our own heat capacities. For 19 oxide and nitride films the median was 0.8 too, but that range was 0.5 to 1.6, and it predicted the changes between one laboratory's films no better than assuming none. In–Zn and In–Ga–Zn oxides read 0.45 to 0.75, and no oxide of Hf or Zr could be checked. Other temperatures are nearly unchecked, and the cold values can be much lower still, as Si₃N₄'s was at 100 K.", "at_300_k_w_per_m_k": 0.69, "along_x_y_and_z_at_300_k_w_per_m_k": [0.709, 0.653, 0.708], "by_temperature_w_per_m_k": {"100 K": 0.36, "150 K": 0.482, "200 K": 0.572, "250 K": 0.639, "300 K": 0.69, "400 K": 0.758, "500 K": 0.797, "600 K": 0.822}}, "dielectric_response": {"method": "Perturbation theory in r²SCAN+rVV10 by our DFT code, on a shifted 2×2×2 mesh, with the ions' part from the harmonic modes at Γ. One soft mode can dominate that part in a cell.", "known_error": "These weren't themselves checked against measurements. In 356 oxide cells both constants were a median 2% above those of a method in VASP, whose static constant erred by about 25% against measured oxides. That one was 1.6 to 1.8 times too high for five of nine films with much La or Zr, and only 0.4 to 0.6 of the four highest measured constants, those of Nb₂O₅, SrTa₂O₆, LaLuO₃ and a bismuth borate.", "electronic_dielectric_constant": 4.25, "static_dielectric_constant": 18.8, "mean_born_charges_e": {"O": -2.45, "Si": 4.23, "Ta": 6.03, "Zr": 5.37}}, "run_times": ["r²SCAN+rVV10 relaxation, perturbation theory with a field and Allen–Feldman sums in our DFT code (98 atoms): 581 s on 16 vCPUs (AMD EPYC)."]}